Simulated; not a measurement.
{"formula": "KV4O8", "space_group": "C2/m", "property": "magnetic ground state among collinear orders", "method": {"name": "r²SCAN+U (U = 1 eV on V)", "program": "dft", "known_error": "On oxides and halides with a U in our tests, it told rightly whether a magnet has a net moment or is an antiferromagnet in 158 of 184, missed measured ordered moments by 0.3 μB on average, and gave an order to 10 of 11 that really have none. Its competing phases and elements may have used one too. Put on one zero, their energies agreed within 0.13 meV per atom in nine of ten, but about one magnetic run in fifty ended in another state."}, "notes": ["The moments are spins alone, and a site's is that within a sphere whose radius is about 0.4 of its atom's shortest bond.", "A label such as V3 counts that element's sites, in the structure's order.", "In our tests on oxides, the gap in r²SCAN with a U missed measured ones by 0.5 eV on average, and was about as often too wide as too narrow.", "With a U, an order of the d orbitals can distort a crystal far more than it really does."], "caution": "Some of these results are doubtful; see the notes after them.", "values": {"magnetic_order": "ferromagnetic", "kind_of_order_is_decided_in_this_method": true, "net_moment_μB_per_formula_unit": 5.0, "magnetisation_T": 0.4, "site_moments_μB": {"V3": 0.94, "V2": 0.85, "V1": 1.38, "V4": 0.85, "O2": -0.04, "O7": -0.09, "O5": -0.04, "O8": -0.04, "O6": -0.03}, "list_of_orders_from_another_structure_or_filling": [{"order": "parallel spins", "energy_meV_per_magnetic_atom": 0}, {"order": "spins opposed in none of the V–V pairs at 2.91 Å, all at 2.96 Å and none at 3.46 Å", "energy_meV_per_magnetic_atom": 6.0}, {"order": "spins opposed in none of the V–V pairs at 2.91 Å, none at 2.96 Å and half at 3.46 Å", "energy_meV_per_magnetic_atom": 15.6}, {"order": "spins opposed in none of the V–V pairs at 2.91 Å, all at 2.96 Å and half at 3.46 Å", "energy_meV_per_magnetic_atom": 19.1}, {"order": "spins opposed in all of the V–V pairs at 2.91 Å, none at 2.96 Å and none at 3.46 Å", "energy_meV_per_magnetic_atom": 20}]}, "structure": {"cell": {"a": 13.9, "b": 3.031, "c": 13.841, "beta": 91.01}, "sites": [["K", "2a", 0, 0, 0], ["K", "2d", 0, 0.5, 0.5], ["V", "4i", 0.0867, 0, 0.2485], ["V", "4i", 0.2545, 0, 0.908], ["V", "4i", 0.2559, 0, 0.5919], ["V", "4i", 0.4055, 0, 0.2539], ["O", "4i", 0.0297, 0, 0.6777], ["O", "4i", 0.1571, 0, 0.814], ["O", "4i", 0.1773, 0, 0.1423], ["O", "4i", 0.1784, 0, 0.4774], ["O", "4i", 0.3134, 0, 0.3526], ["O", "4i", 0.3194, 0, 0.0251], ["O", "4i", 0.3509, 0, 0.6851], ["O", "4i", 0.4875, 0, 0.8211]], "relaxed_in": "r²SCAN+U (U = 1 eV on V)", "starting_structure": "a calculated one from the Materials Project"}, "ground_state": {"method": "r²SCAN+U", "program": "dft", "energy_above_hull_meV_per_atom": 2}, "notes_on_the_results": {"notes": ["By their coarse meshes of k-points, the list's energies can be several meV off.", "The runs in the list of orders had another structure, spin state or filling of the orbitals than the ground state, so their energies don't measure the coupling of its spins.", "The crystal's relaxation began in space group I4/m with 13 atoms in the primitive cell, and didn't keep that symmetry.", "This is the lowest state found from 27 collinear starts. The list's distances and energies, per V, are from rougher runs with fewer k-points, on the structure to which parallel spins first relaxed. With the two compared states relaxed and with the full k-points, the best other state of short period (spins opposed in all of the pairs at 2.91 Å, all at 2.96 Å and half at 3.46 Å) lies 19.7 meV per V higher. An order that turns over less often, as with two layers up and two down, lies closer to parallel spins, at +14.0 meV per V with the full k-points, but isn't counted as the best other state. The list leaves out further states, from +21 up.", "Parallel spins gain 24 meV per V by a distortion that changes the crystal's symmetry, to which an opposed order led.", "Another order, which lay 6.0 meV per V above parallel spins in the rougher runs, has no final run on this state's structure. So their lead may be smaller.", "The electrons with a U may settle in several states, and this is the lowest that a search found in this cell. The orbitals with a U have less symmetry than the starting structure, and the atoms were free to follow. A run that starts from free atoms' orbitals, with high parallel spins, ends instead in a metal. That lies 2 meV per atom above the lowest state that a search of the orbitals finds, with both on a starting guess that a learned potential had relaxed and DFT hadn't."]}}